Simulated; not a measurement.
{"formula": "V7W", "space_group": "R-3m", "property": "a calculation that gave no result", "of": {"calculation": "small strains"}, "method": {"name": "small strains, for the crystal as relaxed in r²SCAN", "program": "The DFT code for the ground state"}, "caution": "The crystal's structure or ground state is in some doubt; see the notes after the results.", "structure": {"cell": {"a": 8.506, "c": 10.488}, "sites": [["V", "6c", 0, 0, 0.1232], ["V", "18h", 0.166, 0.834, 0.2074], ["V", "18h", 0.1654, 0.8346, 0.9572], ["W", "6c", 0, 0, 0.3732]], "relaxed_in": "r²SCAN", "starting_structure": "a calculated one from the Alexandria database"}, "ground_state": {"method": "r²SCAN", "program": "dft", "energy_above_hull_meV_per_atom": 9, "magnetic_order": "antiferromagnetic", "kind_of_order_is_decided_in_this_method": false}, "notes_on_the_results": {"notes": ["A strained cell's electrons did not reach self-consistency.", "The remaining notes are on the crystal's structure and ground state.", "The magnetic order is undecided, since the lowest states are too close to rank with confidence. DFT often gives a metal weak moments that the real one lacks, so this one's may not be real."]}, "run_times": {"this_calculation": ["r²SCAN relaxation in a fixed cell for the elastic constants (32 atoms, 7×7×7 k-mesh, spin-polarised, 5 steps): 9 s on one H100 GPU.", "r²SCAN relaxation in a fixed cell for the elastic constants, with its SCF unconverged, 2 runs (32 atoms, 7×7×7 k-mesh, spin-polarised, 1 step): 16 to 33 min each on 16 vCPUs (AMD EPYC).", "r²SCAN relaxation in a fixed cell for the elastic constants, unconverged (32 atoms, 7×7×7 k-mesh, spin-polarised, 30 steps): 7.3 min on one H100 GPU.", "r²SCAN single point for the elastic constants, with its SCF unconverged, 2 runs (32 atoms, 7×7×7 k-mesh, spin-polarised): 13 to 30 min each on 16 vCPUs (AMD EPYC).", "Together these used 24 vCPU-hours and 7.4 min of an H100."]}}